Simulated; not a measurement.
{"formula": "BAsO4", "space_group": "I-4", "property": "point defect", "of": {"defect": "N on O's site"}, "method": {"name": "HSE06 supercell at one k-point, with the atoms held where r²SCAN left them after a search in PBEsol, and corrected for its size", "program": "VASP 6.6.1, with our DFT code for the band gap and the permittivities, and pydefect 0.10.1 for the correction"}, "notes": ["Charges from +3 to −1 were calculated, in a supercell of 78 atoms whose images lie 10.0 Å apart. There, at one mean-value k-point, away from Γ, VASP relaxed 16 defect structures with PBEsol, and then, with r²SCAN, the best at each charge that the defect held. A relaxation stops, often at its first step in the second functional, once it is predicted to gain under 4 meV more in the first or 8 meV in the second, and that gain is counted. One that runs out of steps may have up to 50 meV left. The size correction (after Kumagai and Oba) uses a static permittivity of 5.1 to 6.0 by axis.", "The remaining notes are on the crystal's structure and ground state.", "The gap in r²SCAN is typically 20 to 30% too narrow, by our tests."], "caution": "Some of these results are doubtful; see the notes after them.", "structure": {"cell": {"a": 4.486, "c": 6.813}, "sites": [["B", "2a", 0, 0, 0], ["As", "2c", 0, 0.5, 0.25], ["O", "8g", 0.1579, 0.2246, 0.1175]], "relaxed_in": "r²SCAN", "starting_structure": "a measured one from the Crystallography Open Database"}, "values": {"host_band_gap_eV": 6.86, "stable_charges": [3, 2, 1, 0, -1], "further_charges_may_be_stable": true, "transition_levels": [{"charges": "+3/+2", "above_valence_band_eV": 1.07, "below_conduction_band_eV": 5.79}, {"charges": "+2/+1", "above_valence_band_eV": 1.08, "below_conduction_band_eV": 5.78}, {"charges": "+1/0", "above_valence_band_eV": 1.43, "below_conduction_band_eV": 5.43}, {"charges": "0/-1", "above_valence_band_eV": 3.64, "below_conduction_band_eV": 3.22}]}, "ground_state": {"method": "r²SCAN", "program": "our DFT code", "energy_above_hull_meV_per_atom": 0, "magnetic_order": "none"}, "notes_on_the_results": {"notes": ["VASP then ran HSE06 on five of the defect's structures and on the perfect cell, with the atoms held. Those are the states that were stable in r²SCAN or might become so, and the hybrid hasn't tested any other charge. The valence-band top is the perfect cell's highest level, moved by r²SCAN's step from its k-point to the true top, and the gap of 6.9 eV is HSE06's by our DFT code.", "As the Fermi level rises through the gap, the defect's charge goes from +3 to +2, then +1, then 0, then −1. (+3/+2) lies 1.07 eV above the valence-band top and 5.79 eV below the conduction-band bottom. (+2/+1) lies 1.08 eV above the valence-band top and 5.78 eV below the conduction-band bottom. (+1/0) lies 1.43 eV above the valence-band top and 5.43 eV below the conduction-band bottom. (0/−1) lies 3.64 eV above the valence-band top and 3.22 eV below the conduction-band bottom.", "Counting from the valence-band top, the study from r²SCAN's energies, in the same gap, has (+3/+1) at 1.09 eV; (+1/0) at 1.33 eV; (0/−1) at 3.61 eV.", "At a charge of −1, it has 1 B at 1.45 Å and 1 As at 1.68 Å, where O had 1 B at 1.47 Å and 1 As at 1.69 Å. At a charge of 0, with one unpaired electron and 84% of the atoms' spin on one N, it has 1 B at 1.53 Å and 1 As at 1.77 Å, where O had 1 B at 1.47 Å and 1 As at 1.69 Å. At a charge of +1, it has 1 B at 1.50 Å, 1 O at 1.53 Å and 1 As at 1.86 Å, where O had 1 B at 1.47 Å and 1 As at 1.69 Å, and lies 0.5 Å off the site. At a charge of +2, with one unpaired electron and 94% of the atoms' spin on one O and one N, it has 1 O at 1.29 Å, 1 B at 1.48 Å and 1 As at 1.83 Å, where O had 1 B at 1.47 Å and 1 As at 1.69 Å, and one O atom has moved 2.0 Å towards the defect's site. At a charge of +3, it has 1 O at 1.20 Å and 1 B at 1.56 Å, where O had 1 B at 1.47 Å and 1 As at 1.69 Å (of which 1 As is now 1.99 Å away), and one O atom has moved 2.1 Å towards the defect's site.", "At a charge of +3, HSE06 leaves a force of 1.2 eV/Å, net of any in the perfect cell, on an atom, so that state might gain up to some tenths of an eV by relaxing.", "No charge more positive than +3 was calculated, though it may reach one, so a level may be missing. Only the nearest neighbours are listed, so longer bonds may be left out.", "The charge +2 is stable by only 0.01 eV, which is within this method's error, so it may not be stable at all. HSE06 often makes so wide a gap too narrow, by a few tenths of an eV or, in the widest, by over 2 eV, so levels may lie further from one edge or both than is given, and one just inside the true gap may be missed.", "The remaining notes are on the crystal's structure and ground state.", "An estimate puts this formula's other structure higher. It rests on a stored DFT result in our DFT code's r²SCAN+rVV10, shifted by a fit to the scale of our DFT code's r²SCAN. Only the shift depends on a structure that a learned potential relaxed."], "on_the_method": {"known_error": "Only two deep acceptors' levels were checked, which were 0.06 and 0.13 eV deeper than measured."}}, "run_times": {"this_property": ["Our DFT code, r²SCAN single point (6 atoms, 5×5×5 k-mesh): 4 s on 4 vCPUs (Intel Xeon 6975P-C).", "Our DFT code, HSE06 single point with band energies (6 atoms, 75 k-points, bands at 2 k-points): 12 s on 16 vCPUs (Intel Xeon).", "Our DFT code, r²SCAN single point with band energies (6 atoms, 7×7×7 k-mesh, bands at 4 k-points): 6 s on 4 vCPUs (Intel Xeon).", "Our DFT code, r²SCAN DFPT Γ-point phonons, permittivity and Born charges with their ground state (6 atoms, 5×5×5 k-mesh, further k-points of its own for the field's response): 17 s on 4 vCPUs (AMD EPYC).", "pydefect, finite-size charge corrections, 21 runs: 2 to 3 s each on 4 vCPUs, summing to 53 s.", "Its runs, timed or not, include those on the perfect crystal, and the semilocal search for the defect's structures."]}}